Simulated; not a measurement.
{"formula": "FeCl2", "space_group": "R-3m", "property": "relaxed structure and ground state", "method": {"name": "r²SCAN+D4", "program": "dft", "in_general": "The crystal is relaxed with density functional theory in a plane-wave PAW code, using r²SCAN+D4, with spin. That is r²SCAN, a meta-GGA functional, with the D4 correction for dispersion forces. DFT starts from a learned potential's guess (PET-MAD or PET-OMat) where that lies near the starting structure, and from the starting structure too where the guess goes far. A few collinear magnetic orders are tried wherever a moment survives, and the relaxation keeps the starting symmetry unless such an order lowers it. All this is at 0 K, for perfectly ordered crystals, without zero-point energy, spin–orbit coupling or a Hubbard U. D4 adds an attraction between pairs of atoms, whose strength goes by their elements, their numbers of neighbours and their estimated charges, and a term for triples. For many elements the pairs' strength can change abruptly with the number of neighbours, which put steps of up to 40 meV per atom in the energies of their measured crystals as we scaled the cells. Such steps turned up with Be, Na, Mg, K, Ca, Cr, Mn, Fe, Co, Ni, Rb, Sr, Tc, Ru, Pd, In, Sn, Cs, Ba, Eu, Re, Os, Tl and Pb, though seldom with some of them. Smaller ones, of up to about 7 meV per atom, also turned up with some of the other elements, most often Mo and W."}, "notes": ["The dispersion term of r²SCAN+D4 can change abruptly with an atom's number of neighbours. As we scaled measured crystals' cells, this put steps of up to 39 meV per atom in the energies of some with Fe. We didn't check this crystal or its elements' references for such a step. One could make its cell and energy wrong."], "caution": "Some of these results are doubtful; see the notes after them.", "structure": {"cell": {"a": 3.554, "c": 17.604}, "sites": [["Fe", "3a", 0, 0, 0], ["Cl", "6c", 0, 0, 0.2554]], "relaxed_in": "r²SCAN+D4", "starting_structure": "a calculated one from the Materials Project", "before_relaxation": {"space_group": "R-3m", "cell": {"a": 3.526, "c": 18.275}, "sites": [["Fe", "3a", 0, 0, 0], ["Cl", "6c", 0, 0, 0.2579]]}}, "values": {"volume_Å3_per_atom": 21.4, "density_g_per_cm3": 3.28, "formation_energy_eV_per_atom": -1.153, "band_gap_eV": 0.78, "least_direct_gap_eV": 0.78, "magnetic_order": "antiferromagnetic", "net_spin_moment_μB_per_formula_unit": 0.0, "largest_atomic_spin_moment_μB": 3.53}, "notes_on_the_results": {"notes": ["Relaxed FeCl₂: space group R-3m, 3 atoms in the primitive cell, 21.40 Å³ per atom, 3.28 g/cm³", "Neighbours: Fe has 6 Cl at 2.47 Å [FeCl₆ octahedron]. Cl has 3 Fe at 2.47 Å. The shortest Fe–Fe distance is 3.55 Å.", "The strongest bonds, judged by their lengths, form layers, and the shortest contact between those is Cl–Cl at 3.74 Å.", "Formation energy: −1.153 eV per atom, from ferromagnetic bcc Fe (space group Im-3m) and Cl₂ molecules.", "Magnetism: undecided, since the states that were compared may fill their orbitals differently. The results here are for the one that ends lowest, which is antiferromagnetic, with no net moment. Spins are opposed in 2/3 of the Fe–Fe pairs at 3.55 Å. The spins form (110) layers 1.8 Å apart, two up and two down. The moments within atomic spheres, whose radii are about 0.4 of each atom's shortest bond and so grow with it, are Fe ±3.53, Cl ±0.04 μB.", "This is the lowest state found from nine collinear starts. On the structure relaxed from parallel spins, rougher runs with fewer k-points give the states these energies in meV per Fe, by the share of Fe–Fe pairs that are opposed: this order (2/3 at 3.51 Å, 1/3 at 6.08 Å and 1/3 at 6.24 Å), −64; 2/3 at 3.51 Å, 1/3 at 6.08 Å and half at 6.24 Å, −64; 2/3 at 3.51 Å, 1/3 at 6.08 Å and 2/3 at 6.24 Å, −64; 2/3 at 3.51 Å, 2/3 at 6.08 Å and 2/3 at 6.24 Å, −51; parallel, 0. With each relaxed and with the full k-points, this state lies 79 meV per Fe below parallel spins. The list leaves out further states, from −44 up. In the list, the state at 0 is a metal.", "This order drops a symmetry axis through the Fe ions, whose partly filled d level can then take a filling of its orbitals that parallel spins may have missed. So its difference from parallel spins may not be a coupling of the spins and isn't counted as one, and the order is in doubt.", "This order strains the crystal by up to 1.3% and shifts atoms by up to 0.02 Å, which is averaged out in the structure above. Before that averaging, Fe has 6 Cl (2 at 2.45, 2 at 2.46 and 2 at 2.49 Å).", "Band gap (r²SCAN+D4): 0.78 eV, direct. That is in the zone of the magnetic cell, which is 4 times as large as the crystal's primitive cell and folds its bands."], "on_the_method": {"caveats": ["This order drops a symmetry axis through the Fe ions, whose partly filled d level can then take a filling of its orbitals that parallel spins may have missed. So its difference from parallel spins may not be a coupling of the spins and isn't counted as one, and the order is in doubt."]}}, "run_times": {"this_calculation": ["r²SCAN+D4 single point, 10 runs: from 2 s (3 atoms, 256 k-points, light settings) to 65 s (6 atoms, 128 k-points, spin-polarised, light settings) on 4 vCPUs, summing to 5.1 min.", "r²SCAN+D4 single point (12 atoms, 64 k-points, spin-polarised, light settings): 5 s on 16 vCPUs (AMD EPYC).", "r²SCAN+D4 relaxation, 2 runs (3 atoms, spin-polarised): 23 s (784 k-points, 4 steps) and 2.7 min (578 k-points, 11 steps) on 4 vCPUs.", "r²SCAN+D4 relaxation, 5 runs (spin-polarised): from 18 s (3 atoms, 4,000 k-points, 3 steps) to 3.6 min (12 atoms, 72 k-points, 15 steps) on 16 vCPUs, summing to 7.0 min.", "r²SCAN+D4 single point with band energies, 2 runs (12 atoms, 216 k-points, spin-polarised): 13 s (bands at 5 k-points) and 57 s (bands at 154 k-points) on 16 vCPUs.", "Together these used 2.7 vCPU-hours."]}}